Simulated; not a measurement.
{"subject": "A step of wet etching: the Zn–O bond of Zn(OH)(H₂O)₂–OSn(OH)₃, attacked in water by HF, with 3 further water molecules", "context": "The cluster is a free molecule that stands for one site of an oxide of In, Ga, Zn or Sn, such as IGZO or ITO, with no lattice to hold it. A metal starts with at most four neighbours here, fewer than it has in many solids, and so may react far more easily than its film. Its levels include its uptake of water, which is taken to be fast, so they aren't like for like with a nonmetal's. It can take up only the case's own few waters, which it shares with any second metal, so it may still have too few. The etchant is met in dilute HF. Clusters and etchants are crossed systematically, so this needn't be a workable etch, and one step's rate isn't a film's etch rate.", "cluster_smiles": "[OH][Sn]([OH])([OH])[O:2][Zn:1]([OH])(<-[OH2])<-[OH2]", "etchant_smiles": "[FH:3]", "numbered_atoms": "1 is the centre, 2 leaves it, and 3 or an atom like it attacks. Protons on N, O, S and halogens are free to move, so the names are of the starting forms.", "total_charge": 0, "method": {"search": "A learned potential (OrbMol-v2), with a correction for the solvent that we fitted to DFT, searched at random for the complexes, intermediates and saddles, with protons passing directly or by way of the other molecules. It kept only paths on which the named etchant breaks the named bond, though a water may bind the centre too, and which leave the cluster's other bonds whole. So an attack by another of the molecules, on another bond or on a capping group may be faster. It also left out structures with a further bridge to a metal, which can be much lower. Most of that search ran on a quicker network that we taught to copy the potential, which then refined the lowest. A second search tried more of the waters on each metal, and other ways of sharing them and their protons, at the minima and saddles of the likelier paths, and a third did so again at those that then seemed to decide the barrier. DFT converged those that seemed clearly lower, and ωB97M-V chose among them. B3LYP-D4 binds each of a metal's ligands about 10 kJ/mol more weakly than ωB97M-V. That, and its liking for H₃O⁺, were then allowed for in choosing those forms, the paths and the side wells. All structures are closed shells, so no path by way of radicals, or of the solid's own electrons and holes, was searched.", "structures_and_vibrations": "B3LYP-D4 in PySCF, in a C-PCM continuum of water with SMD's radii (but at least 2 Å for metals), then converged the lowest candidates, followed each saddle downhill to both its ends by relaxations in short steps, and gave the vibrations, by differences of its forces. Its basis is def2-SVP on H to F, and def2-TZVP on heavier atoms without the main groups' f functions, with diffuse functions on N, chalcogens and halogens. Every structure, vibration and energy here is from DFT or beyond. ", "energies": "Final energies are single points by PySCF, in the def2-TZVPD basis with density fitting, in SMD's continuum of water at 25 °C, with SMD18's radii for Br and I and at least 2 Å for each metal. Elements past Kr have def2's scalar-relativistic core potentials, and there is no other relativity, no spin–orbit coupling and no counterpoise correction. The second continuum is C-PCM, with 1.2 times the van der Waals radii (1.32 Å for H, and at least 2.4 Å for metals) and no surface tensions. The values in a vacuum are on the same structures. There most ions with two or more negative charges don't bind their last electrons, which only the basis holds in. CCSD(T) is a composite estimate of its basis limit in a vacuum, with ωB97M-V's solvation energy added: Hartree–Fock in quadruple zeta, MP2's correlation extrapolated from triple and quadruple zeta (both by PySCF), and Psi4's DLPNO-CCSD(T) less its local MP2 in triple zeta, with its normal cut-offs, but for a tight one on pairs and looser ones on triples. The bases are jun-cc-pV(n+d)Z for H, B to F and Al to Cl, cc-pwCVnZ for the d block, and aug-cc-pwCVnZ less its highest diffuse shell for the heavier p block, with core potentials from Cu on. The d block's outer cores and the heavier p block's d shells are correlated, and other cores are frozen. On 14 small reactions of ours, the local approximation was 0.014 eV (0.6% of their mean size) from canonical CCSD(T) on average, and at most 0.04 eV (3%), and bound every complex a little too weakly.", "charges_and_bond_orders": "Charges, Wiberg's bond orders (both in intrinsic atomic orbitals) and frontier levels are ωB97M-V's in SMD. Atoms are numbered by their lines in that point's own structure, and angles are in degrees.", "free_energies": "A free energy adds to each method's energy the zero-point and thermal terms of a rigid rotor and harmonic oscillator, with Grimme's free-rotor entropy for soft modes, at 1 mol/L. Each state is the lowest arrangement that was found for it, with no symmetry number or entropy of conformers, so values are for one bond. Changes of conformer and of hydrogen bonds, the moves of protons away from an intermediate's centre or within the reactants' and products' complexes, and a metal's uptake of water are all taken to be fast.", "barriers_and_rates": "The barrier is the largest rise in free energy along the path, from the separate reactants, their complex, or any intermediate that is reached before that rise's top. B3LYP-D4, with estimated thermal terms, judges which minima off the path are so reached. But where such a minimum seemed deep enough to raise the barrier, and its way in lay within about 30 kJ/mol of that top, ωB97M-V at 25 °C settles it for all methods. Every method's barrier is along the path that is lowest by ωB97M-V, which needn't be its own lowest. Rates are Eyring's, with no tunnelling or recrossing. The continuum is that of pure water at 25 °C at every temperature, which is a rough stand-in for a hot or concentrated bath, and its own entropy is counted in the energy. Bringing molecules together costs a gas's entropy here, so a barrier from the separate reactants probably grows too fast with temperature, by roughly 15 kJ/mol in 100 K, and these rates give no reliable activation energy."}, "known_errors": "These calculations missed their check against measurements, in every method. On 31 measured rates of molecules in water, ωB97M-V's barriers are 13 kJ/mol (17%) off on average, which is over a hundredfold in rate. It orders 49 of 53 clearly different pairs of molecules' rates rightly, but its differences are about as far off as the measured ones are large. Against 19 etch rates of Si, Ge and their compounds, each taken as one site's barrier, it's 27 kJ/mol (30%) off, and orders only 16 of 21 clear pairs rightly, so it doesn't predict selectivities. Its 22 activation energies are 30 kJ/mol (51%) too low on average. No molecule tested an oxidation, fluoride's attack on Si, or any bond of Si or Ge but Si–O, and nothing tested HfO₂, ZrO₂, a low-k film or any III–V compound but AlN. For metals, ωB97M-V's barriers are 15 kJ/mol (29%) too low on average for eight exchanges on dissolved Al and Ga. Against nine etch rates of metals' oxides they are 44 (54%) too low, and order only 8 of 14 clear pairs rightly. In our own tests, three new searches in place of the one, with an earlier and less thorough way of following them up, moved 102 barriers by 4 kJ/mol (6%) on average, 13 of them by over 10, and by at most 26. Converging and vibrating the structures again in a triple-zeta basis on every atom moved 21 smaller cases' barriers by 1.2 kJ/mol (1.4%) on average, and by at most 4. The forces leave out the grid's response. Adding it, on a finer grid, moved 34 structures' free energies by 0.3 kJ/mol on average (0.4% of a typical barrier), and by at most 3.", "separate_reactants": {"about": "The zero of every level is the cluster alone at 1 mol/L, and the etchant together with its waters at 1 mol/L, each in the continuum. Its metal has taken up no more water there, so the other levels include any that it then binds.", "cluster": {"centre": "Zn2", "centre's_charge": 1.55, "centre's_neighbours": [{"atoms": "Zn2–O5", "group": "O(Sn), which leaves", "length_ang": 1.94, "bond_order": 0.2, "charge": -1.22, "hydrogen_bonds_accepted": 0}, {"atoms": "Zn2–O1", "group": "OH", "length_ang": 1.889, "bond_order": 0.28, "charge": -1.2, "hydrogen_bonds_accepted": 0, "angle_from_the_leaving_atom": 133}, {"atoms": "Zn2–O3", "group": "OH₂", "length_ang": 2.127, "bond_order": 0.11, "charge": -0.83, "hydrogen_bonds_accepted": 0, "angle_from_the_leaving_atom": 100}, {"atoms": "Zn2–O4", "group": "OH₂", "length_ang": 2.114, "bond_order": 0.1, "charge": -0.83, "hydrogen_bonds_accepted": 0, "angle_from_the_leaving_atom": 101}], "highest_filled_eV": -10.259, "lowest_empty_eV": -0.176}, "etchant_with_its_waters": {"molecules": "HF + 3 H₂O", "highest_filled_eV": -11.694}}, "mechanism": "binding first: the metal takes a new group, beside its waters or in place of one, and the bond breaks afterwards", "lowest_path_found": [{"point": "the reactants' complex", "molecules": "SnZnH₁₅O₁₀⁺ + F⁻", "free_energy_at_25_C_kJ_per_mol": {"ωB97M-V": -112.4, "PBE0-D3(BJ)": -98.2, "r²SCAN-D4": -119.2, "LC-ωPBE-D3(BJ)": -109.3, "ωB97M-V in C-PCM": -122.4}, "energy_without_thermal_terms_by_ωB97M-V_kJ_per_mol": -180.5, "centre": "Zn6", "centre's_charge": 1.57, "centre's_neighbours": [{"atoms": "Zn6–O5", "group": "OH(Sn), which leaves", "length_ang": 1.998, "bond_order": 0.16, "charge": -0.99, "hydrogen_bonds_accepted": 0}, {"atoms": "Zn6–O7", "group": "OH₂", "length_ang": 2.101, "bond_order": 0.13, "charge": -0.85, "hydrogen_bonds_accepted": 0, "angle_from_the_leaving_atom": 91}, {"atoms": "Zn6–O8", "group": "OH₂", "length_ang": 2.066, "bond_order": 0.13, "charge": -0.8, "hydrogen_bonds_accepted": 0, "angle_from_the_leaving_atom": 133}, {"atoms": "Zn6–O12", "group": "OH₂", "length_ang": 2.058, "bond_order": 0.14, "charge": -0.85, "hydrogen_bonds_accepted": 0, "angle_from_the_leaving_atom": 110}, {"atoms": "Zn6–O13", "group": "OH₂", "length_ang": 2.12, "bond_order": 0.12, "charge": -0.84, "hydrogen_bonds_accepted": 0, "angle_from_the_leaving_atom": 88}]}, {"point": "saddle 1", "what": "Between the two ends of its descents, Zn6–F10 forms.", "unstable_mode_per_cm": "108i", "that_mode_mostly_changes": ["Zn6–F10"], "free_energy_at_25_C_kJ_per_mol": {"ωB97M-V": -99.5, "PBE0-D3(BJ)": -86.9, "r²SCAN-D4": -106.0, "LC-ωPBE-D3(BJ)": -97.4, "ωB97M-V in C-PCM": -112.1}, "energy_without_thermal_terms_by_ωB97M-V_kJ_per_mol": -166.8, "centre": "Zn6", "centre's_charge": 1.57, "centre's_neighbours": [{"atoms": "Zn6–O5", "group": "OH(Sn), which leaves", "length_ang": 1.955, "bond_order": 0.18, "charge": -1.0, "hydrogen_bonds_accepted": 0}, {"atoms": "Zn6–O7", "group": "OH₂", "length_ang": 2.019, "bond_order": 0.15, "charge": -0.86, "hydrogen_bonds_accepted": 0, "angle_from_the_leaving_atom": 111}, {"atoms": "Zn6–F10", "group": "F", "length_ang": 2.527, "bond_order": 0.04, "charge": -0.74, "hydrogen_bonds_accepted": 2, "angle_from_the_leaving_atom": 87}, {"atoms": "Zn6–O12", "group": "OH₂", "length_ang": 2.033, "bond_order": 0.14, "charge": -0.84, "hydrogen_bonds_accepted": 0, "angle_from_the_leaving_atom": 98}, {"atoms": "Zn6–O13", "group": "OH₂", "length_ang": 2.025, "bond_order": 0.15, "charge": -0.83, "hydrogen_bonds_accepted": 0, "angle_from_the_leaving_atom": 120}]}, {"point": "intermediate 1", "what": "an intermediate with the bond whole, and a new group other than water on the metal", "molecules": "SnZnH₁₅O₁₀F", "free_energy_at_25_C_kJ_per_mol": {"ωB97M-V": -121.9, "PBE0-D3(BJ)": -95.7, "r²SCAN-D4": -121.9, "LC-ωPBE-D3(BJ)": -110.1, "ωB97M-V in C-PCM": -127.8}, "energy_without_thermal_terms_by_ωB97M-V_kJ_per_mol": -177.0, "centre": "Zn6", "centre's_charge": 1.57, "centre's_neighbours": [{"atoms": "Zn6–O5", "group": "OH(Sn), which leaves", "length_ang": 2.057, "bond_order": 0.14, "charge": -0.98, "hydrogen_bonds_accepted": 0}, {"atoms": "Zn6–O7", "group": "OH₂", "length_ang": 2.114, "bond_order": 0.12, "charge": -0.85, "hydrogen_bonds_accepted": 0, "angle_from_the_leaving_atom": 93}, {"atoms": "Zn6–O8", "group": "OH₂", "length_ang": 2.182, "bond_order": 0.1, "charge": -0.8, "hydrogen_bonds_accepted": 0, "angle_from_the_leaving_atom": 93}, {"atoms": "Zn6–F10", "group": "F", "length_ang": 2.015, "bond_order": 0.13, "charge": -0.78, "hydrogen_bonds_accepted": 1, "angle_from_the_leaving_atom": 96}, {"atoms": "Zn6–O12", "group": "OH₂", "length_ang": 2.19, "bond_order": 0.09, "charge": -0.8, "hydrogen_bonds_accepted": 0, "angle_from_the_leaving_atom": 88}, {"atoms": "Zn6–O13", "group": "OH₂", "length_ang": 2.179, "bond_order": 0.1, "charge": -0.8, "hydrogen_bonds_accepted": 0, "angle_from_the_leaving_atom": 172}]}, {"point": "saddle 2", "what": "Between the two ends of its descents, Zn6–O5 breaks.", "unstable_mode_per_cm": "78i", "that_mode_mostly_changes": ["O5–Zn6"], "free_energy_at_25_C_kJ_per_mol": {"ωB97M-V": -80.0, "PBE0-D3(BJ)": -65.0, "r²SCAN-D4": -82.1, "LC-ωPBE-D3(BJ)": -71.2, "ωB97M-V in C-PCM": -92.2}, "energy_without_thermal_terms_by_ωB97M-V_kJ_per_mol": -159.4, "centre": "Zn6", "centre's_charge": 1.58, "centre's_neighbours": [{"atoms": "Zn6–O5", "group": "OH(Sn), which leaves", "length_ang": 2.609, "bond_order": 0.04, "charge": -0.92, "hydrogen_bonds_accepted": 1}, {"atoms": "Zn6–O7", "group": "OH₂", "length_ang": 2.143, "bond_order": 0.11, "charge": -0.82, "hydrogen_bonds_accepted": 0, "angle_from_the_leaving_atom": 79}, {"atoms": "Zn6–O8", "group": "OH₂", "length_ang": 2.11, "bond_order": 0.13, "charge": -0.84, "hydrogen_bonds_accepted": 0, "angle_from_the_leaving_atom": 88}, {"atoms": "Zn6–F10", "group": "F", "length_ang": 1.928, "bond_order": 0.16, "charge": -0.89, "hydrogen_bonds_accepted": 0, "angle_from_the_leaving_atom": 168}, {"atoms": "Zn6–O11", "group": "OH₂", "length_ang": 2.163, "bond_order": 0.1, "charge": -0.81, "hydrogen_bonds_accepted": 0, "angle_from_the_leaving_atom": 67}, {"atoms": "Zn6–O13", "group": "OH₂", "length_ang": 2.119, "bond_order": 0.12, "charge": -0.83, "hydrogen_bonds_accepted": 0, "angle_from_the_leaving_atom": 85}]}, {"point": "the products' complex", "molecules": "SnH₇O₆⁻ + ZnH₈O₄F⁺", "free_energy_at_25_C_kJ_per_mol": {"ωB97M-V": -98.6, "PBE0-D3(BJ)": -82.0, "r²SCAN-D4": -101.1, "LC-ωPBE-D3(BJ)": -93.3, "ωB97M-V in C-PCM": -111.5}, "energy_without_thermal_terms_by_ωB97M-V_kJ_per_mol": -155.9, "centre": "Zn6", "centre's_charge": 1.58, "centre's_neighbours": [{"atoms": "Zn6–O5", "group": "OH(Sn), which leaves", "length_ang": 3.883, "bond_order": 0, "charge": -0.9, "hydrogen_bonds_accepted": 1}, {"atoms": "Zn6–O7", "group": "OH₂", "length_ang": 2.115, "bond_order": 0.12, "charge": -0.85, "hydrogen_bonds_accepted": 0}, {"atoms": "Zn6–O8", "group": "OH₂", "length_ang": 2.053, "bond_order": 0.14, "charge": -0.85, "hydrogen_bonds_accepted": 0}, {"atoms": "Zn6–F10", "group": "F", "length_ang": 1.907, "bond_order": 0.18, "charge": -0.88, "hydrogen_bonds_accepted": 0}, {"atoms": "Zn6–O11", "group": "OH₂", "length_ang": 2.041, "bond_order": 0.14, "charge": -0.86, "hydrogen_bonds_accepted": 0}, {"atoms": "Zn6–O12", "group": "OH₂", "length_ang": 2.219, "bond_order": 0.09, "charge": -0.8, "hydrogen_bonds_accepted": 0}]}], "barrier": {"at_25_C_kJ_per_mol": {"ωB97M-V": 41.9, "PBE0-D3(BJ)": 33.2, "r²SCAN-D4": 39.8, "LC-ωPBE-D3(BJ)": 38.9, "ωB97M-V in C-PCM": 35.6}, "range_over_the_methods_kJ_per_mol": 8.7, "that_range_as_percent_of_ωB97M-V's_barrier": 21, "by_ωB97M-V_it_runs": "from intermediate 1 to saddle 2", "its_parts_by_ωB97M-V_kJ_per_mol": {"energy_in_a_vacuum": -55.8, "the_continuum": 73.5, "zero_point_energy": 12.9, "thermal_enthalpy": -9.4, "minus_T_times_entropy": 20.8}, "the_same_rise_by_the_structures'_B3LYP-D4_kJ_per_mol": 27.2}, "rates": [{"celsius": 25, "barrier_by_ωB97M-V_kJ_per_mol": 41.9, "log10_of_the_rate_per_second_with_1_mol_per_L_of_etchant": {"ωB97M-V": 5.4, "PBE0-D3(BJ)": 7.0, "r²SCAN-D4": 5.8, "LC-ωPBE-D3(BJ)": 6.0, "ωB97M-V in C-PCM": 6.6}}, {"celsius": 80, "barrier_by_ωB97M-V_kJ_per_mol": 45.3, "log10_of_the_rate_per_second_with_1_mol_per_L_of_etchant": {"ωB97M-V": 6.2, "PBE0-D3(BJ)": 7.8, "r²SCAN-D4": 6.5, "LC-ωPBE-D3(BJ)": 6.6, "ωB97M-V in C-PCM": 7.1}}], "net_reaction": {"about": "That bond's reaction with the neutral reagent, between separate molecules in the continuum with no explicit water, each at 1 mol/L but for water, which is pure. Against eight measured equilibria, ωB97M-V's net reactions are 28 kJ/mol (109%) too favourable for the four in which HF replaces a borate's OH, and 6 (47%) off on average for the rest. Against the NBS tables (Wagman et al., J. Phys. Chem. Ref. Data 11, Suppl. 2, 1982), ωB97M-V in SMD hydrates a lone HF 14 kJ/mol (43%) too weakly, and a water 4 kJ/mol (16%) too strongly, which by itself makes the side with HF too high.", "smiles": "F + [OH][Zn](<-[OH2])(<-[OH2])[O][Sn]([OH])([OH])[OH] >> [OH][Sn]([OH])([OH])[OH] + [OH][Zn](<-[OH2])(<-[OH2])[F]", "free_energy_at_25_C_kJ_per_mol": {"ωB97M-V": -55.0, "PBE0-D3(BJ)": -50.2, "r²SCAN-D4": -49.7, "LC-ωPBE-D3(BJ)": -56.8, "CCSD(T)": -50.6, "ωB97M-V in C-PCM": -45.5}, "energy_without_thermal_terms_by_ωB97M-V_kJ_per_mol": -18.6}, "starts_in_the_search": 11380, "series": ["Zn(OH)(H₂O)₂ bound to a metal through O, in which what changes is the group that leaves", "Zn(OH)(H₂O)₂–OSn(OH)₃ with each etchant"], "structures_ang": {"the separate cluster": ["O 1.098 -1.063 3.352", "Zn 0.649 -0.524 1.598", "O 0.234 1.559 1.479", "O -1.304 -1.234 1.210", "O 1.498 -0.805 -0.123", "Sn 0.524 -0.113 -1.642", "O 1.264 -0.214 -3.478", "O -1.283 -0.991 -1.502", "O 0.291 1.840 -1.240", "H 2.000 -0.791 3.575", "H 0.158 1.841 0.530", "H -0.598 1.819 1.905", "H -2.008 -0.744 1.663", "H -1.501 -1.165 0.239", "H 1.357 -1.136 -3.773", "H -1.971 -0.546 -2.026", "H -0.407 2.266 -1.766"], "the reactants' complex": ["O -0.058 1.073 1.787", "Sn -1.035 1.644 0.047", "O 0.713 2.487 -0.664", "O -1.792 3.246 1.064", "O -0.365 -0.083 -0.991", "Zn 1.251 -1.126 -0.451", "O 0.058 -2.809 -0.053", "O 2.541 -2.348 -1.506", "O -2.651 0.318 0.825", "F -2.002 -2.012 1.132", "O -2.245 2.095 -1.541", "O 1.698 -0.765 1.526", "O 2.420 0.537 -1.054", "H -0.691 0.893 2.499", "H 1.018 3.205 -0.089", "H -2.357 3.775 0.481", "H 0.483 -3.493 0.487", "H 2.148 -3.150 -1.887", "H 3.032 -1.920 -2.227", "H -3.439 0.331 0.258", "H -0.780 -2.519 0.451", "H 1.482 -1.518 2.099", "H -2.377 -0.690 0.948", "H -2.034 1.526 -2.296", "H 1.008 -0.037 1.742", "H -1.109 -0.679 -1.165", "H 3.228 0.658 -0.532", "H 1.852 1.359 -0.893"], "saddle 1": ["O -2.688 -2.508 0.240", "Sn -0.945 -1.456 0.419", "O -1.047 -0.920 2.408", "O -1.846 0.355 -0.040", "O 0.965 -0.558 0.234", "Zn 1.309 1.137 -0.678", "O -0.396 1.958 -1.381", "O 0.176 1.406 2.912", "O 0.110 -3.185 0.661", "F 0.953 -0.120 -2.841", "O -0.718 -1.632 -1.805", "O 1.704 2.279 0.957", "O 2.830 1.299 -2.005", "H -3.438 -1.898 0.162", "H -0.703 -1.625 2.978", "H -2.185 0.778 0.765", "H -0.461 1.693 -2.315", "H -0.280 0.533 2.724", "H -0.536 2.022 3.141", "H -0.488 -3.948 0.648", "H -1.085 1.377 -0.886", "H 1.558 3.232 0.844", "H -1.553 -1.525 -2.287", "H -0.030 -1.004 -2.249", "H 1.107 1.984 1.718", "H 1.634 -1.234 0.041", "H 2.380 0.661 -2.628", "H 3.674 0.899 -1.737"], "intermediate 1": ["O -2.914 -2.816 0.865", "Sn -1.198 -1.693 0.900", "O -1.029 -1.741 2.945", "O -2.273 0.088 0.836", "O 0.534 -0.519 0.641", "Zn 0.921 1.025 -0.662", "O -0.881 2.014 -0.171", "O 2.884 0.235 -1.192", "O -0.071 -3.365 0.516", "F 0.163 0.117 -2.294", "O -1.349 -1.594 -1.331", "O 1.982 2.041 0.963", "O 1.501 2.779 -1.817", "H -3.685 -2.238 0.968", "H -0.265 -1.214 3.226", "H -2.607 0.302 1.721", "H -1.349 2.341 -0.955", "H 2.836 -0.655 -1.578", "H 3.484 0.150 -0.433", "H 0.199 -3.767 1.356", "H -1.485 1.303 0.235", "H 1.897 3.007 0.934", "H -2.252 -1.425 -1.643", "H -0.745 -0.886 -1.766", "H 1.635 1.780 1.831", "H 1.303 -1.111 0.660", "H 0.744 3.289 -2.147", "H 2.017 2.555 -2.608"], "saddle 2": ["O -0.070 -1.171 -2.525", "Sn -1.133 -1.372 -0.767", "O -2.071 -1.381 1.071", "O -2.097 0.347 -1.256", "O 0.611 -1.086 0.230", "Zn 1.474 1.368 0.027", "O 1.492 1.115 2.154", "O -0.527 2.017 0.196", "O -1.787 -3.188 -1.320", "F 2.462 3.021 -0.058", "O 3.053 -0.108 -0.042", "O -1.151 0.673 2.520", "O 1.260 1.059 -2.059", "H 0.504 -1.934 -2.697", "H -3.037 -1.394 0.985", "H -2.007 0.532 -2.206", "H 0.585 0.864 2.464", "H -0.872 1.749 1.079", "H -1.123 1.532 -0.435", "H -2.299 -3.593 -0.600", "H 2.081 0.401 2.444", "H -1.703 0.855 3.294", "H 2.398 -0.844 -0.048", "H 3.495 -0.139 -0.905", "H -1.555 -0.113 2.050", "H 0.482 -1.174 1.187", "H 0.746 1.764 -2.483", "H 0.790 0.201 -2.300"], "the products' complex": ["O 0.963 1.244 -1.135", "Sn -1.011 1.455 -0.577", "O -0.732 3.409 -0.023", "O -0.766 0.785 1.359", "O -1.210 -0.448 -1.352", "Zn 1.526 -2.030 0.904", "O 2.276 -0.959 -0.759", "O 1.481 -0.279 1.975", "O -3.053 1.594 -0.596", "F 2.902 -3.351 0.901", "O -0.239 -2.433 -0.037", "O 0.609 -2.937 2.710", "O -1.205 2.265 -2.779", "H 1.482 2.001 -0.824", "H -0.914 4.005 -0.765", "H -1.066 1.443 2.004", "H 1.758 -0.104 -0.930", "H 2.186 0.330 1.706", "H 0.602 0.199 1.757", "H -3.324 2.480 -0.309", "H 2.260 -1.459 -1.589", "H 0.730 -2.380 3.497", "H -0.924 -2.722 0.586", "H -0.635 -1.642 -0.550", "H 1.020 -3.786 2.938", "H -2.141 -0.641 -1.539", "H -0.520 1.918 -3.375", "H -2.055 2.045 -3.197"]}, "run_times": ["search by a learned potential (OrbMol-v2) plus a model of solvation (28 atoms): 683 s on 32 vCPUs (AMD EPYC).", "convergence of saddles, with the descents to their ends, by B3LYP-D4 in C-PCM water, in PySCF, 4 runs (28 atoms): 362 to 1,122 s each on 16 vCPUs (AMD EPYC, Intel Xeon).", "relaxation of the lowest candidates by B3LYP-D4 in C-PCM water, in PySCF, 6 runs (28 atoms): 68 to 538 s each on 16 vCPUs (AMD EPYC, Intel Xeon).", "search by a learned potential (OrbMol-v2) plus a model of solvation, 5 runs (11 to 28 atoms): 125 to 1,280 s each on 16 vCPUs (AMD EPYC).", "vibrations by B3LYP-D4 in C-PCM water, in PySCF, 7 runs (28 atoms): 654 to 1,127 s each on 32 vCPUs (AMD EPYC, Intel Xeon).", "def2-TZVPD single points in PySCF, in four functionals in SMD water, and in ωB97M-V also in C-PCM and a vacuum, 10 runs (28 atoms): 678 to 2,062 s each on 8 vCPUs (AMD EPYC, Intel Xeon).", "relaxation of the lowest candidates by B3LYP-D4 in C-PCM water, in PySCF (17 atoms): 304 s on 8 vCPUs (AMD EPYC).", "vibrations by B3LYP-D4 in C-PCM water, in PySCF (17 atoms): 449 s on 16 vCPUs (AMD EPYC).", "relaxation of the lowest candidates by B3LYP-D4 in C-PCM water, in PySCF, 8 runs (2 to 11 atoms): 12 to 272 s each on 4 vCPUs (AMD EPYC, Intel Xeon).", "vibrations by B3LYP-D4 in C-PCM water, in PySCF, 5 runs (2 to 11 atoms): 7 to 154 s each on 4 vCPUs (AMD EPYC, Intel Xeon).", "def2-TZVPD single points in PySCF, in four functionals in SMD water, and in ωB97M-V also in C-PCM and a vacuum, 6 runs (2 to 17 atoms): 11 to 752 s each on 4 vCPUs (AMD EPYC, Intel Xeon).", "search by a learned potential (OrbMol-v2) plus a model of solvation, 3 runs (2 to 10 atoms): 11 to 288 s each on 4 vCPUs (AMD EPYC)."]}